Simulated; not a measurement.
{"formula": "SrAu4Ga2Sn", "space_group": "R-3m", "property": "relaxed structure and formation energy", "method": {"name": "r²SCAN", "program": "dft", "known_error": "On alloys and other crystals with few anions or none in our tests, it missed measured formation enthalpies by 0.05 eV per atom and volumes by 1.5% on average. Its competing phases and elements may have used any of our builds. Put on one zero, their energies agreed within 0.13 meV per atom in nine of ten, but about one magnetic run in fifty ended in another state."}, "notes": ["A learned potential took the relaxation's first steps, and DFT finished it. No distortion of lower symmetry was looked for, except any that an order of spins or orbitals brings, so the crystal may be unstable against one.", "The values with spin–orbit coupling rest on a further run, with no atom moved. All the others leave it out.", "The hull is built from a list of measured and predicted phases of these elements, in the same method. Most of those were relaxed by a learned potential and then loosely by DFT, which in a few left the potential's cell as it was.", "In our tests the cohesive energies of 22 transition metals missed by 0.4 eV per atom on average, and a compound carries its elements' errors in proportion.", "The states at the Fermi level are averaged over about 0.1 eV.", "A label such as Au1 counts that element's sites, in the structure's order.", "The formation energy is relative to fcc Sr (ferromagnetic in r²SCAN, unlike the real metal; the moments lower that metal by about 8 meV per Sr atom), fcc Au, α-Ga and grey Sn.", "Our list of phases has no other structure of this formula, so none was compared.", "r²SCAN puts grey tin, the reference for Sn, about 0.1 eV per atom too far below white tin, the metal (against the real difference in Mehl et al., arXiv:2010.07168). So a metal's formation energy can be about 0.1 eV too high for each Sn atom, as our fit to measured intermetallics also finds, with a wide scatter. That changes its energy above the hull only where elemental Sn is a competing phase."], "values": {"formation_energy_eV_per_atom": -0.373, "energy_above_hull_meV_per_atom": 92, "cohesive_energy_eV_per_atom": 3.43, "band_gap_eV": 0.0, "states_at_fermi_level_per_eV_per_atom": 0.28, "unenhanced_sommerfeld_coefficient_mJ_per_K2_per_mol_of_atoms": 0.66, "density_g_per_cm3": 10.85, "volume_Å3_per_atom": 21.68, "magnetic_order": "none", "formation_energy_with_spin_orbit_eV_per_atom": -0.378, "band_gap_with_spin_orbit_eV": 0.0, "states_at_fermi_level_with_spin_orbit_per_eV_per_atom": 0.28, "dimensions_of_bonding": 3, "is_polar": false, "nearest_neighbours_Å": {"Au–Ga": 2.56, "Au–Sn": 2.9, "Sr–Au": 3.28}, "neighbours": {"Sr": "6 Au at 3.28 Å and 6 Ga at 3.58 Å", "Au1": "3 Ga at 2.82 Å, 3 Sn at 2.90 Å and 3 Au at 3.05 Å", "Au2": "3 Ga at 2.56 Å, 3 Au at 3.05 Å, 1 Sn at 3.16 Å and 3 Sr at 3.28 Å", "Ga": "6 Au (3 at 2.56 and 3 at 2.82 Å) and 3 Sr at 3.58 Å", "Sn": "8 Au (6 at 2.90 and 2 at 3.16 Å)"}, "shortest_distances_of_other_pairs_Å": {"Ga–Sn": 3.7}, "lowest_mixture_of_other_formulas": [{"formula": "Sr2Au6Ga3", "space_group": "R-3c", "share_of_atoms": 0.611, "formation_energy_eV_per_atom": -0.605, "structure_is_from": "the Materials Project"}, {"formula": "Au2Ga2Sn", "space_group": "P6_3/mmc", "share_of_atoms": 0.208, "formation_energy_eV_per_atom": -0.197, "structure_is_by_analogy": true}, {"formula": "AuSn", "space_group": "P6_3/mmc", "share_of_atoms": 0.111, "formation_energy_eV_per_atom": -0.13, "structure_is_from": "the Materials Project"}, {"formula": "SrAu2Sn2", "space_group": "P4/nmm", "share_of_atoms": 0.069, "formation_energy_eV_per_atom": -0.585, "structure_is_from": "the Materials Project"}], "energy_above_that_mixture_meV_per_atom": 92}, "structure": {"cell": {"a": 4.364, "c": 31.548}, "sites": [["Sr", "3a", 0, 0, 0], ["Au", "6c", 0, 0, 0.1209], ["Au", "6c", 0, 0, 0.3998], ["Ga", "6c", 0, 0, 0.2527], ["Sn", "3b", 0, 0, 0.5]], "relaxed_in": "r²SCAN", "before_relaxation": {"source": "a calculated one from the Alexandria database", "space_group": "R-3m", "cell": {"a": 4.439, "c": 31.445}, "sites": [["Sr", "3a", 0, 0, 0], ["Au", "6c", 0, 0, 0.12], ["Au", "6c", 0, 0, 0.3989], ["Ga", "6c", 0, 0, 0.2538], ["Sn", "3b", 0, 0, 0.5]]}}, "notes_on_the_results": {"notes": ["No lower state came from starting with parallel spins."]}, "run_times": {"relaxation_and_ground_state": ["The learned potential PET-MAD, first guess at the structure, which DFT may not use (8 atoms): 15 s on 4 vCPUs (AMD EPYC).", "r²SCAN single point, 5 runs (8 atoms): from 10 s (242 k-points, light settings) to 18 s (675 k-points) on 4 vCPUs (AMD EPYC), summing to 68 s.", "r²SCAN relaxation (8 atoms, 338 k-points, 6 steps): 12 s on 16 vCPUs (AMD EPYC).", "r²SCAN single point with band energies (8 atoms, 338 k-points, bands at 156 k-points): 12 s on 16 vCPUs (AMD EPYC).", "r²SCAN single point with density of states (8 atoms, 121 k-points, 968-point k-mesh for the density of states): 17 s on 4 vCPUs (AMD EPYC).", "r²SCAN+SOC single point with density of states (8 atoms, 121 k-points, 968-point k-mesh for the density of states): 18 s on 16 vCPUs (AMD EPYC).", "Together these used 18 vCPU-minutes."]}}